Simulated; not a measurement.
{"formula": "AuIrSe2", "space_group": "R-3m", "property": "phonon spectrum", "method": {"name": "harmonic phonons by finite displacements in r²SCAN", "program": "Our DFT code for the forces and phonopy 4.13 for the interpolation, with our own scripts for the force constants and sums", "known_error": "In our tests of r²SCAN, 11 of 136 crystals with a measured structure had an imaginary mode, and in 7 crystals whose lowest mode was at 20i to 73i cm⁻¹, VASP's lay within 9 cm⁻¹ of it."}, "notes": ["The force constants are from frozen waves at 8 distinct wavevectors, on a superlattice that is at least 15 Å across.", "The LO–TO splitting is from Born charges and ε∞ found by perturbation theory in our DFT code with r²SCAN.", "The zone's boundary is listed only where a wave doubles the cell.", "The dispersion's lines are in the reciprocal axes of the conventional cell, and run from Γ up to the wave that doubles the primitive cell. A point with * is interpolated, which is least sure for the lowest branches, and can make a real mode imaginary. At ζ = 0 the longitudinal modes have their shift for that direction.", "A negative frequency is an imaginary one.", "Wavevectors q are in the reciprocal axes of the conventional cell.", "The values leave out spin–orbit coupling."], "caution": "Some of these results are doubtful; see the notes after them.", "values": {"has_imaginary_modes": true, "most_imaginary_frequency_cm-1": -10, "most_imaginary_at": "q = (0, 1/2, 1)", "highest_frequency_cm-1": 284, "optical_frequencies_at_gamma_cm-1": [66, 66, 145, 196, 196, 262, 262, 276, 277], "frequencies_at_zone_boundary_cm-1": {"q = (0, 1/2, 1)": [-10, 44, 95, 118, 145, 187, 187, 220, 230, 248, 254, 274], "q = (0, 0, 3/2)": [20, 20, 55, 55, 106, 111, 204, 204, 255, 255, 265, 284], "q = (1/2, 0, 1/2)": [32, 49, 96, 115, 127, 188, 196, 222, 231, 237, 258, 265]}, "dispersion_cm-1": {"(ζ, 0, 0)": {"ζ = 0": [0, 0, 0, 66, 68, 145, 196, 196, 262, 262, 276, 277], "ζ = 3/8*": [33, 46, 76, 106, 138, 167, 197, 217, 236, 242, 266, 268], "ζ = 3/4": [35, 51, 73, 85, 113, 136, 209, 213, 239, 247, 260, 281], "ζ = 9/8*": [32, 43, 61, 62, 83, 131, 204, 206, 252, 253, 265, 284], "ζ = 3/2": [-10, 44, 95, 118, 145, 187, 187, 220, 230, 248, 254, 274]}, "(ζ, ζ, 0)": {"ζ = 0": [0, 0, 0, 66, 68, 145, 196, 196, 262, 262, 276, 277], "ζ = 1/6*": [38, 41, 55, 93, 135, 140, 207, 208, 242, 242, 269, 273], "ζ = 1/4": [37, 37, 84, 129, 134, 168, 208, 215, 234, 234, 261, 263], "ζ = 1/3*": [26, 38, 97, 132, 158, 159, 206, 224, 227, 239, 248, 263], "ζ = 1/2": [-10, 44, 95, 118, 145, 187, 187, 220, 230, 248, 254, 274]}, "(0, 0, ζ)": {"ζ = 0": [0, 0, 0, 66, 66, 148, 196, 196, 262, 262, 277, 277], "ζ = 3/8*": [7, 7, 30, 65, 65, 146, 197, 197, 261, 261, 273, 281], "ζ = 3/4*": [14, 14, 59, 61, 61, 139, 200, 200, 259, 259, 269, 283], "ζ = 9/8*": [18, 18, 57, 57, 85, 126, 203, 203, 256, 256, 266, 284], "ζ = 3/2": [20, 20, 55, 55, 106, 111, 204, 204, 255, 255, 265, 284]}}, "density_of_states": {"bin_width_cm-1": 20, "percent_of_modes": [2, 8, 8, 4, 8, 4, 9, 4, 4, 3, 12, 11, 13, 10, 2], "percent_imaginary": 0.1}, "mean_frequency_cm-1": null, "zero_point_energy_meV_per_atom": null, "vibrational_entropy_J_per_K_mol_atoms": null, "isochoric_heat_capacity_J_per_K_mol_atoms": null}, "structure": {"cell": {"a": 3.751, "c": 21.899}, "sites": [["Au", "3a", 0, 0, 0], ["Ir", "3b", 0, 0, 0.5], ["Se", "6c", 0, 0, 0.1107]], "relaxed_in": "r²SCAN", "starting_structure": "a calculated one from the Alexandria database"}, "ground_state": {"method": "r²SCAN", "program": "our DFT code", "energy_above_hull_meV_per_atom": 36, "magnetic_order": "none"}, "notes_on_the_results": {"notes": ["There are imaginary modes at 1 of the 8 wavevectors that were calculated. The lowest calculated mode is 10i cm⁻¹ at q = (0, 1/2, 1). It has 95% of its kinetic energy on Au, and moves the atoms mostly perpendicular to c. Au moves furthest. So the crystal would probably distort at 0 K, unless zero-point motion prevents it. Heat can make such a structure stable, which harmonic phonons can't show.", "The optical frequencies at Γ are without the shift of the longitudinal modes, which takes none above the highest.", "The sums over the modes don't count as values, since they need every mode to be real. With every imaginary mode taken as a real one of the same size, the sums over the zone give a mean frequency of 164 cm⁻¹, a zero-point energy of 30.5 meV per atom, and at 298 K an entropy of 36.9 and a heat capacity of 23.4 J/(K·mol of atoms).", "The remaining notes are on the crystal's structure and ground state.", "At its size, the gap in r²SCAN is typically 20 to 40% too narrow, by our tests, and can be under half the real one."]}, "run_times": {"this_property": ["Our DFT code, r²SCAN single point, 7 runs (4 atoms, 800 k-points): 14 to 54 s each on 4 vCPUs (AMD EPYC), summing to 5.6 min.", "Our DFT code, r²SCAN single point, 27 runs: from 15 s (8 atoms, 400 k-points) to 55 s (16 atoms, 200 k-points) on 16 vCPUs (AMD EPYC), summing to 16 min.", "Our DFT code, r²SCAN DFPT permittivity and Born charges with their ground state (4 atoms, 256 k-points, further k-points of its own for the field's response): 61 s on 4 vCPUs (AMD EPYC).", "phonopy, phonon spectrum and thermal properties from given force constants (4 atoms): 1 s on 4 vCPUs (AMD EPYC).", "phonopy, phonon density of states from given force constants (4 atoms): 1 s on 4 vCPUs (AMD EPYC).", "phonopy, phonon dispersion from given force constants (4 atoms): 1 s on 4 vCPUs (AMD EPYC).", "Together these used 4.6 vCPU-hours."]}}